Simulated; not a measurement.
{"formula": "Th3In5", "space_group": "Cmcm", "property": "relaxed structure and formation energy", "method": {"name": "r²SCAN", "program": "our DFT code", "known_error": "On alloys and other crystals with few anions or none in our tests, it missed measured formation enthalpies by 0.05 eV per atom and volumes by 1.5% on average. Its competing phases and elements may have used one too. Put on one zero, their energies agreed within 0.13 meV per atom in nine of ten, but about one magnetic run in fifty ended in another state."}, "notes": ["A learned potential took the relaxation's first steps, and DFT finished it. No distortion of lower symmetry was looked for, except any that an order of spins or orbitals brings, so the crystal may be unstable against one.", "The values with spin–orbit coupling rest on a further run, with no atom moved. All the others leave it out. In our tests on ThN and ThTe, the coupling raised the formation energy by 0.01 eV per atom in our DFT code, but by 0.06 and 0.03 in VASP.", "The hull is built from a list of measured and predicted phases of these elements, in the same method. Most of those were relaxed by a learned potential and then loosely by DFT, which in a few left the potential's cell as it was.", "In our tests the cohesive energies of Th to Cm missed by up to 1 eV per atom.", "The states at the Fermi level are averaged over about 0.1 eV.", "A label such as Th1 counts that element's sites, in the structure's order.", "The formation energy is relative to fcc Th and tetragonal In.", "Our list of phases has no other structure of this formula, so none was compared.", "Thorium has no stable isotope, so this crystal is radioactive."], "values": {"formation_energy_eV_per_atom": -0.49, "energy_above_hull_meV_per_atom": 0, "cohesive_energy_eV_per_atom": 4.22, "band_gap_eV": 0.0, "states_at_fermi_level_per_eV_per_atom": 0.48, "unenhanced_sommerfeld_coefficient_mJ_per_K2_per_mol_of_atoms": 1.12, "density_g_per_cm3": 9.49, "volume_Å3_per_atom": 27.77, "magnetic_order": "none", "formation_energy_with_spin_orbit_eV_per_atom": -0.501, "band_gap_with_spin_orbit_eV": 0.0, "states_at_fermi_level_with_spin_orbit_per_eV_per_atom": 0.48, "dimensions_of_bonding": 3, "is_polar": false, "nearest_neighbours_Å": {"In–In": 2.99, "Th–In": 3.17}, "neighbours": {"Th1": "9 In at 3.17 to 3.60 Å", "Th2": "10 In at 3.28 to 3.51 Å", "In1": "6 In (2 at 3.07, 2 at 3.16 and 2 at 3.58 Å) and 5 Th (1 at 3.20 and 4 at 3.36 Å)", "In2": "4 In (2 at 2.99, 1 at 3.16 and 1 at 3.35 Å) and 6 Th at 3.17 to 3.47 Å", "In3": "4 In (2 at 2.99, 1 at 3.07 and 1 at 3.58 Å) and 6 Th at 3.25 to 3.60 Å"}, "lowest_mixture_of_other_formulas": [{"formula": "ThIn2", "space_group": "Imma", "share_of_atoms": 0.75, "formation_energy_eV_per_atom": -0.448, "structure_is_by_analogy": true}, {"formula": "ThIn", "space_group": "Pbcm", "share_of_atoms": 0.25, "formation_energy_eV_per_atom": -0.416}], "energy_above_that_mixture_meV_per_atom": -50}, "structure": {"cell": {"a": 10.309, "b": 8.279, "c": 10.412}, "sites": [["Th", "4c", 0, 0.1338, 0.25], ["Th", "8e", 0.2943, 0, 0], ["In", "4c", 0, 0.52, 0.25], ["In", "8f", 0, 0.1915, 0.5513], ["In", "8g", 0.2085, 0.7848, 0.25]], "relaxed_in": "r²SCAN", "before_relaxation": {"source": "a calculated one from the Materials Project", "space_group": "Cmcm", "cell": {"a": 10.305, "b": 8.295, "c": 10.402}, "sites": [["Th", "4c", 0, 0.1325, 0.25], ["Th", "8e", 0.2936, 0, 0], ["In", "4c", 0, 0.5185, 0.25], ["In", "8f", 0, 0.1927, 0.5508], ["In", "8g", 0.2086, 0.7835, 0.25]]}}, "notes_on_the_results": {"notes": ["The relaxed crystal is itself among the listed phases, one from the Materials Project, and the Materials Project or the COD lists a sample in its space group.", "No lower state came from starting with parallel spins."]}, "run_times": {"relaxation_and_ground_state": ["Our DFT code, r²SCAN single point, 2 runs (16 atoms): 26 s (96 k-points, light settings) and 36 s (32 k-points, spin-polarised) on 4 vCPUs (AMD EPYC).", "Our DFT code, r²SCAN single point, 3 runs (16 atoms): from 17 s (96 k-points, spin-polarised, light settings) to 20 s (192 k-points) on 16 vCPUs (AMD EPYC), summing to 55 s.", "Our DFT code, r²SCAN relaxation (16 atoms, 96 k-points, 6 steps): 26 s on 16 vCPUs (AMD EPYC).", "Our DFT code, r²SCAN single point with band energies (16 atoms, 108 k-points, bands at 109 k-points): 33 s on 16 vCPUs (AMD EPYC).", "Our DFT code, r²SCAN single point with density of states (16 atoms, 63 k-points, 504-point k-mesh for the density of states): 22 s on 16 vCPUs (AMD EPYC).", "Our DFT code, r²SCAN+SOC single point with density of states (16 atoms, 63 k-points, 504-point k-mesh for the density of states): 82 s on 16 vCPUs (AMD EPYC).", "Together these used 62 vCPU-minutes."]}}